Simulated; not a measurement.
{"formula": "PuHICl", "space_group": "R3m", "property": "magnetic ordering temperature, exchange couplings and magnons", "method": {"name": "r²SCAN+rVV10 fit to collinear orders' energies, with a classical Monte Carlo", "program": "The DFT code and UppASD 6.0.2", "known_error": "Our tests had too few crystals with such spins to give its error."}, "notes": ["These values belong to the calculated collinear order, which may well not be the real one, and another order would have others.", "The couplings are from the energies of collinear orders, with the relaxed crystal held. 14 runs were made, in cells of up to 16 atoms. The k-meshes have 48 to 121 points. The order's distortion, which is averaged out of the structure, is left out of these runs too. It lowers the calculated order, so the model can understate that order's stability and its ordering temperature.", "The Curie–Weiss temperature is much rougher than an ordering temperature, and can have the wrong sign where couplings compete.", "With the same couplings, quantum spins S would have mean-field and Curie–Weiss temperatures (S + 1)/S times as large as these classical ones.", "The remaining notes are on the crystal's structure and ground state.", "A partly filled 5f shell has several states in r²SCAN, and a calculation can end in one that is up to 0.1 eV per atom above the lowest, with another gap and another ranking of the magnetic orders.", "r²SCAN puts the filled 5f levels of plutonium too high and the empty ones too low, so the real gap may be much wider than r²SCAN's, as it was by 1.5 to 2 eV in our tests of three dioxides.", "With spin–orbit coupling a gap in r²SCAN+rVV10 is usually too narrow, so it needn't be nearer the real one than the gap without.", "r²SCAN+rVV10 can choose the wrong magnetic order, or give one to a crystal that really has none."], "caution": "Some of these results are doubtful; see the notes after them.", "structure": {"cell": {"a": 3.982, "c": 21.243}, "sites": [["Pu", "3a", 0, 0, 0], ["H", "3a", 0, 0, 0.3369], ["I", "3a", 0, 0, 0.77], ["Cl", "3a", 0, 0, 0.5871]], "relaxed_in": "r²SCAN+rVV10", "starting_structure": "a calculated one from the Alexandria database"}, "values": {"neel_temperature_K": null}, "ground_state": {"method": "r²SCAN+rVV10", "program": "dft", "energy_above_hull_meV_per_atom": 4, "magnetic_order": "antiferromagnetic"}, "notes_on_the_results": {"notes": ["The fit is too poor for any of the figures below to be given as a value. Such a misfit comes from couplings of more than two spins, from orbitals that are filled differently in different orders, or from longer couplings than could be fitted.", "They are fitted to E = −Σ J e·e over pairs of unit vectors, so a positive J favours parallel spins. There are 4 couplings, out to 8.0 Å, which take in those of longer bonds. Of the couplings, 1 is too small to tell from none, and taken as none. The fit misses the energies by 1.1 meV per spin, where those energies span 14 meV per spin. The spins are Pu 5.0 μB, by the orders' net moments. Spin–orbit coupling is left out, and the functional describes the f moments of Pu badly, so what follows may be far from the truth.", "The chief couplings in meV, each with the first atom's number of such neighbours and how their spins lie: Pu–Pu −2.72 (6 at 3.98 Å, 67% opposed), +1.34 (6 at 6.90 Å, 33% opposed), −1.14 (6 at 7.96 Å, 67% opposed).", "All of one atom's couplings add up to: Pu +10.4 meV. In such a sum each counts as positive where it favours this order. In the model, parallel spins lie 13 meV per spin above this order, with the structure held.", "Cooled in UppASD, the model ends in a spiral or canted state, 4.6 meV per spin below this order. That gain is 47.0% of the cooled state's energy. In that state the Pu–Pu pairs at 3.98 Å that are parallel in this order have a mean cosine of −0.50, and the Pu–Pu pairs at 3.98 Å that are opposed in this order have a mean cosine of −0.50.", "In a classical Monte Carlo (UppASD) the cooled state orders at 41 K, against 76 K in mean field. That state isn't the collinear order that was calculated. In one direction its order has next to no stiffness, since its layers or chains are hardly coupled or since couplings cancel, and a lone layer or chain of such spins never quite orders. So the Monte Carlo's figure is only an estimate: the temperature at which the order spreads across the finite sample that was simulated, or across one of its layers. Whether and where the real crystal orders would depend on its anisotropy and on quantum fluctuations, which are left out. The Curie–Weiss temperature is −58 K for these classical spins.", "The remaining notes are on the crystal's structure and ground state.", "The ground state's moments on plutonium are the spins alone, without the orbital moments that spin–orbit coupling brings. The real moments on plutonium, and their order, may be quite different, or they may vanish.", "In its magnetic order, a distortion shifts atoms by up to 0.02 Å, which is averaged out in the structure that is given."]}, "run_times": {"this_property": ["r²SCAN+rVV10 single point, 8 runs (16 atoms, spin-polarised): from 92 s to 7.5 min (both of those: 48 k-points) on 16 vCPUs (Intel Xeon), summing to 38 min.", "r²SCAN+rVV10 single point, 6 runs (8 atoms, spin-polarised): from 1.9 min (121 k-points) to 7.5 min (100 k-points) on 4 vCPUs (Intel Xeon), summing to 25 min.", "UppASD, classical Heisenberg Monte Carlo temperature scan with the model's ground state (4 spins and 36 couplings per cell, supercells of some thousands of spins): 57 s on 16 vCPUs (Intel Xeon).", "Together these used 12 vCPU-hours."]}}